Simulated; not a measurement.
{"formula": "BaHgS2", "space_group": "Pmc2_1", "property": "an insulator's gap by GW with its levels iterated, and r²SCAN's screening held", "method": {"name": "evGW₀, starting from the crystal as relaxed in r²SCAN+rVV10", "program": "VASP 6.6.1; our DFT code", "as_run": ["evGW₀, by VASP on top of our DFT code's G₀W₀, on the structure that r²SCAN+rVV10 relaxed in our DFT code, without spin–orbit coupling or phonons. The levels in G are iterated, while the orbitals and the screening stay r²SCAN's."], "by_quantity": ["band gap, least direct gap: evGW₀"], "in_general": "The quasiparticle levels are put back into the Green's function until they reproduce themselves, while the orbitals and the screening stay r²SCAN's. That suits s and p semiconductors, and fails where r²SCAN's bands are poor. Spin–orbit coupling and phonons are left out. On nine simple solids it missed measured gaps, with phonons' effect removed, by 0.1 eV on average and 0.4 at worst. Our DFT code calculates the first step and VASP the further cycles. Our own scripts extrapolate the first step in plane waves and k-points, add the cycles' change, and interpolate onto denser bands."}, "notes": ["evGW₀, by VASP on top of our DFT code's G₀W₀, on the structure that r²SCAN+rVV10 relaxed in our DFT code, without spin–orbit coupling or phonons. The levels in G are iterated, while the orbitals and the screening stay r²SCAN's."], "values": {"band_gap_by_evGW₀_in_eV": 2.37, "least_direct_gap_by_evGW₀_in_eV": 2.43}, "structure": {"cell": {"a": 4.218, "b": 14.363, "c": 7.337}, "sites": [["Ba", "2a", 0, 0.1015, 0], ["Ba", "2a", 0, 0.3911, 0.3221], ["Hg", "2b", 0.5, 0.142, 0.5035], ["Hg", "2b", 0.5, 0.3523, 0.8395], ["S", "2a", 0, 0.2234, 0.6155], ["S", "2b", 0.5, 0.0159, 0.2745], ["S", "2b", 0.5, 0.262, 0.1067], ["S", "2b", 0.5, 0.4688, 0.6142]], "relaxed_in": "r²SCAN+rVV10", "starting_structure": "a measured one from the Crystallography Open Database"}, "notes_on_the_results": {"notes": ["Band gap by evGW₀: 2.37 eV, indirect, from a point near k = (0.1, 0, 0) to the zone-boundary point k = (0, 0.5, 0). At their nearest, the two edges' k-points lie 0.26 Å⁻¹ apart. The least direct gap is 2.43 eV, at the zone-boundary point k = (0, 0.5, 0). Here k is in the reciprocal axes of the conventional cell.", "Between the two edge states r²SCAN gives a gap of 1.46 eV, one step of GW from it gives 2.23 and evGW₀ gives 2.37.", "One step keeps only the share Z of the correction, 0.76 at the top and 0.78 at the bottom, and iterating the levels restores part of the rest.", "Convergence: the first step is our DFT code's, extrapolated in its k-mesh and basis, with a remainder that is fitted to higher cutoffs in small cells. What the cycles add to it is VASP's, on 6 k-points with the screening cut off at 100 eV. The numerical error is about ±0.10 eV, its largest part from the first step's extrapolations.", "Spin–orbit coupling changes r²SCAN's gap by under 0.02 eV, which isn't included."], "on_the_method": {"caveats": ["The numerical error is about ±0.10 eV, its largest part from the first step's extrapolations."], "uncertainty_of_the_calculation": {"band gap": "0.1 eV"}}}, "run_times": {"this_calculation": ["Our DFT code, G₀W₀@r²SCAN quasiparticle energies with their ground state, 2 runs (16 atoms): 51 s (2 k-points, 2,223 bands, 165 eV screening cutoff) and 68 s (18 k-points, 1,093 bands, 100 eV screening cutoff) on 16 vCPUs (AMD EPYC).", "Our DFT code, G₀W₀@r²SCAN quasiparticle energies with their ground state, 2 runs (16 atoms): 81 s (2 k-points, 4,316 bands, 260 eV screening cutoff) and 2.8 min (30 k-points, 1,093 bands, 100 eV screening cutoff) on 60 vCPUs (AMD EPYC).", "Our DFT code, G₀W₀@r²SCAN quasiparticle energies with their ground state, 2 runs (16 atoms, 2 k-points): 22 s (1,093 bands, 100 eV screening cutoff) and 35 s (1,170 bands, 105 eV screening cutoff) on 4 vCPUs (AMD EPYC).", "Our DFT code, r²SCAN+rVV10 single point with band energies, 2 runs (16 atoms, 24 k-points): 10 s (bands at 1 k-point) and 23 s (bands at 15 k-points) on 4 vCPUs (AMD EPYC).", "Our DFT code, r²SCAN single point, 2 runs (16 atoms): 15 s (24 k-points) and 32 s (84 k-points) on 4 vCPUs (AMD EPYC).", "Our DFT code, r²SCAN single point with band energies (16 atoms, 24 k-points, bands at 44 k-points): 10 s on 16 vCPUs (AMD EPYC).", "Our DFT code, r²SCAN single point with band energies, 3 runs (16 atoms, 24 k-points): from 18 s (bands at 8 k-points) to 18 s (bands at 2 k-points) on 4 vCPUs (AMD EPYC), summing to 54 s.", "Our DFT code, r²SCAN+SOC single point with band energies (16 atoms, 24 k-points, with a search for the band edges over many further k-points): 35 s on 16 vCPUs (AMD EPYC)."]}}